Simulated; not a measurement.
{"material": "amorphous HfO₂", "defect": "P in place of Hf", "method": "These results are calculated by density functional theory, in the hybrid HSE06 unless a key names another functional. The film is modelled by 6 periodic cells, with no surface, which were chosen from 12 for a low energy and a wide gap. First the learned potential PET-MAD-S 1.6 quenched them from the melt at about 70 K/ps, with springs to keep hot anions from pairing. r²SCAN then aged each by keeping whichever of over 100 local disturbances lowered it, and r²SCAN+rVV10 relaxed it to zero stress. Plain r²SCAN then relaxed its atoms once more. Each site is a random Hf atom of a cell. The film only relaxes about the defect, and isn't melted or annealed with it, so an impurity that was there during growth may be bonded otherwise. Our plane-wave PAW DFT code relaxed each charge at fixed volume and spin, first in r²SCAN (500 eV) from distorted starts and from the neighbouring charges' structures, and then in HSE06 (450 eV) from the best of those, at Γ. Spin–orbit coupling and zero-point motion are left out. Charged cells have Kumagai and Oba's correction, and vertical levels that of Gake et al., both in our own code, with the film's dielectric constants from perturbation theory in r²SCAN, at Γ in one to three of its cells.", "known_error": "In our tests, mostly on vacancies, H and main-group guests in oxides and nitrides, a site's thermodynamic level in HSE06 moved by 0.05 eV in VASP at the same structures (root mean square), by 0.2 in a cell four times as large, and by 0.2 with 60% more starts, which moved a mean of six sites by 0.1. Most hardly moved, and a few by 1 eV or more. Those starts moved HSE06's vertical levels by 0.4 eV, and formation energies in both HSE06 and r²SCAN by 0.2, apart from two sites in Si₃N₄. Where we compared them, HSE06's gaps of such cells lay from about 1.5 eV under measured ones (SiO₂ and AlN) to about 1 over (Nb₂O₅), so whether a level near an edge is in a real film's gap isn't settled.", "check_against_measurements": "In HSE06, eleven vertical levels in amorphous oxides were 0.9 eV from measured absorption, photoemission and detrapping energies (root mean square), which misses our bar of 0.6, though an absorption also has the attraction that these leave out. The error in a change was 1.2 eV, against 2.1 for predicting none. HSE06's thermodynamic levels in two silicate glasses failed against redox potentials in melts: under 80% of pairs were in order, and changes were worse than predicting none. A melt compensates each charge and these cells don't, and the errors follow the defect's charge, by about 1 eV for each unit.", "definitions": "A level is the Fermi level at which two relaxed charges are equal in energy, whatever barrier lies between them. A vertical level keeps the atoms of its first charge, and has no attraction between electron and hole. Each method's edges are its own highest filled and lowest empty levels of the same cell with nothing added. They can be tail states, and they and the film's own traps can lie on the miscoordinated atoms that a fast quench leaves. U is the level at which a charge gains an electron less that at which it loses one. It is given only at sites where every carrier is on or beside the defect, and the spin on the P changes in both steps with no bond between anions made or broken, so its mean needn't be the difference of the mean levels. A carrier counts as spread if under about half of it lies in a sphere of 15 atoms' volume. So small a cell can't hold a shallow, hydrogen-like state. A state with no unpaired electron is spin-restricted. Each method has its own state of each charge, which is the lowest that it found, except that one with a spread carrier has to be 0.7 eV lower to count, and one with a carrier trapped elsewhere 0.5 eV. Charges that weren't tried can be lower, as the film itself can trap further carriers. A bond is any contact within 0.45 Å of the covalent radii's sum that no third atom bridges at over 80°. Formation energies have the Fermi level at the method's own valence edge, and exchange atoms with black P and hcp Hf. They leave out what the glass itself gained, where undoing the defect shows a gain. If the P held all the change, its formal valence would be the charge plus 4. An atom's spin or share is that in its Voronoi cell.", "charges_tried": ["+1", "0", "−1"], "site": "3 of 6", "place_angstrom": [4.31, 5.18, 5.21], "bonds_of_the_Hf_that_was_there_in_r2scan": "O at 2.00, O at 2.07, O at 2.12, O at 2.12, O at 2.15, O at 2.24, O at 2.31 Å", "the_host_cells_atoms_by_number_of_bonds_in_r2scan": {"Hf": {"5": 1, "6": 13, "7": 21, "8": 1}, "O": {"2": 1, "3": 49, "4": 21, "5": 1}}, "structure_before_relaxing_made_from_the_r2scan_host": {"lattice_angstrom": [[10.938, -0.028, -0.03], [-0.025, 11.198, -0.152], [-0.032, -0.155, 10.97]], "positions_angstrom": {"Hf1": [6.68, 6.66, 3.52], "Hf2": [5.98, 1.16, 1.39], "Hf3": [10.53, 9.28, 6.73], "Hf4": [8.79, 0.35, 9.76], "Hf5": [5.12, 8.15, 1.07], "Hf6": [5.06, 5.29, 9.14], "Hf7": [2.03, 9.23, 1.51], "Hf8": [10.78, 1.2, 7.3], "Hf9": [0.88, 11.02, 4.26], "Hf10": [2.1, 4.07, 8.31], "Hf11": [7.64, 8.37, 9.2], "Hf12": [6.44, 10.15, 6.79], "Hf13": [2.28, 2.23, 1.56], "Hf14": [10.41, 8.07, 0.11], "Hf15": [1.04, 5.84, 5.53], "Hf16": [5.57, 2.1, 8.78], "Hf17": [10.15, 6.3, 8.27], "Hf18": [4.87, 4.41, 1.29], "Hf19": [6.79, 6.37, 6.71], "Hf20": [10.22, 4.42, 2.96], "Hf21": [9.7, 7.99, 3.35], "Hf22": [2.2, 5.89, 10.92], "Hf23": [1.15, -0.02, 10.28], "Hf24": [4.48, 10.11, 9.85], "Hf25": [7.17, 3.62, 3.73], "Hf26": [3.73, 8.35, 4.34], "Hf27": [1.99, 2.65, 5.27], "Hf28": [8.8, 1.16, 4.87], "Hf29": [8.14, 5.59, 0.51], "Hf30": [3.17, 10.43, 6.83], "Hf31": [6.45, 10.24, 3.34], "Hf32": [9.12, 10.87, 1.59], "Hf33": [5.0, 1.33, 5.14], "Hf34": [8.44, 3.49, 8.12], "Hf35": [10.64, 3.07, 10.77], "O36": [4.13, 3.11, 4.81], "O37": [10.12, 0.3, 3.44], "O38": [2.72, 10.81, 8.86], "O39": [5.93, 8.7, 10.24], "O40": [3.45, 8.84, 10.97], "O41": [2.77, 8.72, 6.07], "O42": [6.44, 3.84, 8.11], "O43": [6.55, 6.6, 8.76], "O44": [6.88, 2.2, 5.1], "O45": [9.47, 10.98, 6.2], "O46": [2.85, 4.48, 1.15], "O47": [9.28, 4.02, 1.08], "O48": [10.67, 6.25, 3.95], "O49": [9.57, 6.83, 1.56], "O50": [7.49, 10.39, 8.51], "O51": [5.23, 0.78, 10.31], "O52": [7.72, 0.53, 11.42], "O53": [2.3, 9.81, 3.5], "O54": [0.19, 7.32, 6.65], "O55": [2.79, 6.46, 4.64], "O56": [10.61, 10.83, 8.56], "O57": [3.47, 7.97, 2.3], "O58": [5.57, 10.28, 1.34], "O59": [8.95, 9.64, -0.3], "O60": [5.37, 0.91, 7.2], "O61": [8.14, 7.46, 4.57], "O62": [7.1, 8.33, 7.02], "O63": [10.7, 9.17, 4.68], "O64": [1.09, 4.36, 10.06], "O65": [9.1, 3.02, 3.86], "O66": [0.47, 6.8, 9.77], "O67": [8.19, 9.33, 2.62], "O68": [4.89, 10.07, 5.2], "O69": [5.29, 7.09, 5.11], "O70": [1.27, 7.32, 1.15], "O71": [0.41, 4.92, 7.39], "O72": [1.51, 1.97, 10.61], "O73": [8.54, 5.43, 7.22], "O74": [4.37, 6.29, 0.14], "O75": [7.69, 0.67, 2.88], "O76": [10.01, 2.09, 9.04], "O77": [4.01, 3.38, 8.98], "O78": [9.32, 4.5, 9.63], "O79": [0.77, 4.07, 4.46], "O80": [5.13, 5.16, 3.13], "O81": [9.46, 8.28, 8.15], "O82": [4.26, 2.41, 1.27], "O83": [7.54, 1.86, 9.11], "O84": [6.68, 6.8, 1.4], "O85": [0.9, 9.48, -0.3], "O86": [7.26, 10.9, 5.1], "O87": [6.61, 5.03, 5.09], "O88": [9.15, 2.34, 6.62], "O89": [2.61, 4.49, 6.27], "O90": [5.66, 8.41, 3.12], "O91": [1.95, 1.58, 3.46], "O92": [3.05, 0.81, 5.67], "O93": [2.23, 11.33, 0.97], "O94": [5.2, 0.71, 3.31], "O95": [0.23, 1.56, 5.35], "O96": [3.02, 5.78, 8.99], "O97": [1.09, 10.68, 6.47], "O98": [4.92, 5.58, 7.08], "O99": [10.31, 0.84, 0.31], "O100": [0.56, 3.38, 1.78], "O101": [10.72, 9.29, 1.93], "O102": [6.3, 4.62, -0.23], "O103": [8.11, 5.24, 2.87], "O104": [4.79, 9.66, 7.92], "O105": [6.48, 3.09, 1.97], "O106": [8.74, 6.89, 10.13], "O107": [1.59, 2.31, 7.4], "P108": [4.31, 5.18, 5.21]}}, "gap_in_hse06_ev": 5.76, "gap_in_r2scan_ev": 4.62, "levels": [{"charges": "+1/0", "above_valence_edge_in_hse06_ev": 4.12, "below_conduction_edge_in_hse06_ev": 1.63, "above_valence_edge_in_r2scan_ev": 3.22}, {"charges": "0/−1", "above_valence_edge_in_hse06_ev": 2.83, "below_conduction_edge_in_hse06_ev": 2.93, "above_valence_edge_in_r2scan_ev": 2.09}, {"charges": "+1/−1", "above_valence_edge_in_hse06_ev": 3.47, "below_conduction_edge_in_hse06_ev": 2.28, "above_valence_edge_in_r2scan_ev": 2.65}], "vertical_levels": [{"from_charge": "0", "to_charge": "+1", "above_valence_edge_in_hse06_ev": 0.87, "below_conduction_edge_in_hse06_ev": 4.89}, {"from_charge": "0", "to_charge": "−1", "above_valence_edge_in_hse06_ev": 4.75, "below_conduction_edge_in_hse06_ev": 1.01}, {"from_charge": "−1", "to_charge": "0", "above_valence_edge_in_hse06_ev": 1.15, "below_conduction_edge_in_hse06_ev": 4.61}], "u_by_charge_in_hse06_ev": {"0": -1.3}, "states_in_hse06": [{"charge": "+1", "unpaired_electrons": 0, "lowest_of_the_charges_tried_at_fermi_levels": "below 3.47 eV", "formation_energy_in_r2scan_ev": 4.32, "correction_included_in_hse06_ev": -0.2, "bonds_of_the_added_P": "O at 1.52, O at 1.53, O at 1.56, O at 1.56 Å", "unpaired_electrons_tried_in_either_method": [0], "starts": {"HSE06": 1, "r²SCAN": 8}, "largest_force_ev_per_angstrom": 0.026, "relaxed_positions_of_atoms_that_moved_over_0.15_angstrom": {"Hf3": [10.43, 9.2, 6.82], "Hf9": [0.57, 10.68, 4.27], "Hf10": [2.0, 3.71, 8.72], "Hf13": [2.37, 2.36, 1.52], "Hf15": [0.97, 5.72, 5.72], "Hf17": [10.15, 6.22, 8.4], "Hf26": [3.93, 8.25, 4.44], "Hf33": [5.12, 1.2, 5.17], "O36": [4.27, 3.54, 5.16], "O41": [2.75, 8.56, 5.98], "O43": [6.3, 6.63, 8.66], "O45": [9.47, 10.9, 6.04], "O53": [2.23, 10.03, 3.49], "O55": [3.11, 5.93, 4.99], "O57": [3.47, 8.04, 2.43], "O60": [5.55, 0.83, 7.22], "O62": [7.32, 8.29, 7.05], "O63": [10.65, 8.94, 4.77], "O64": [0.92, 4.46, 10.27], "O69": [5.5, 7.29, 5.23], "O71": [0.38, 4.82, 7.53], "O72": [1.58, 2.13, 10.34], "O79": [0.68, 4.01, 4.68], "O80": [5.43, 5.08, 3.07], "O81": [9.56, 8.27, 8.37], "O82": [4.34, 2.45, 1.11], "O86": [7.05, 11.02, 5.08], "O87": [6.97, 5.17, 5.09], "O89": [2.56, 4.32, 6.6], "O91": [2.49, 2.08, 3.46], "O92": [3.22, 0.94, 5.88], "O93": [2.18, 11.51, 0.91], "O95": [0.39, 1.37, 5.27], "O96": [2.96, 5.55, 9.09], "O97": [1.07, 10.51, 6.45], "O98": [4.77, 5.41, 6.88], "O101": [10.78, 9.39, 2.05], "O107": [1.48, 2.19, 7.47], "P108": [3.82, 4.84, 5.85]}}, {"charge": "0", "unpaired_electrons": 1, "carriers": "on or beside the defect", "formation_energy_in_r2scan_ev": 7.54, "bonds_of_the_added_P": "O at 1.58, O at 1.63, O at 1.73, O at 1.76 Å", "atoms_with_most_spin": [{"atom": "P108", "spin": 0.57}, {"atom": "O69", "spin": 0.1, "from_the_added_atom_angstrom": 1.7, "bonds": "P at 1.73, Hf at 2.22, Hf at 2.23, Hf at 2.44 Å"}], "unpaired_electrons_tried_in_either_method": [1], "starts": {"HSE06": 1, "r²SCAN": 15}, "largest_force_ev_per_angstrom": 0.018, "relaxed_positions_of_atoms_that_moved_over_0.15_angstrom": {"O36": [4.02, 2.95, 4.7], "O55": [2.82, 6.54, 4.98], "O69": [5.1, 6.9, 5.07], "O80": [5.4, 5.0, 3.01], "O87": [6.89, 5.11, 5.08], "O89": [2.75, 4.65, 6.3], "O98": [4.77, 5.76, 7.04], "P108": [4.02, 5.67, 5.64]}}, {"charge": "−1", "unpaired_electrons": 0, "carriers": "on or beside the defect", "lowest_of_the_charges_tried_at_fermi_levels": "above 3.47 eV", "formation_energy_in_r2scan_ev": 9.62, "correction_included_in_hse06_ev": 0.31, "bonds_of_the_added_P": "O at 1.62, O at 1.69, O at 1.69 Å", "unpaired_electrons_tried_in_either_method": [0, 2], "starts": {"HSE06": 1, "r²SCAN": 18}, "largest_force_ev_per_angstrom": 0.023, "relaxed_positions_of_atoms_that_moved_over_0.15_angstrom": {"O36": [3.94, 2.83, 4.62], "O55": [2.91, 6.43, 5.08], "O61": [8.22, 7.62, 4.46], "O69": [5.44, 7.23, 5.17], "O80": [5.46, 5.07, 3.02], "O87": [7.0, 5.18, 5.11], "O98": [4.66, 5.76, 7.07], "P108": [4.0, 5.28, 5.67]}}]}